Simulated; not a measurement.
{"formula": "Pd3Zn2In", "space_group": "P4/mmm", "property": "relaxed structure and formation energy", "method": {"name": "r²SCAN", "program": "dft", "known_error": "On alloys and other crystals with few anions or none in our tests, it missed measured formation enthalpies by 0.05 eV per atom and volumes by 1.5% on average. Its competing phases and elements may have used any of our builds. Put on one zero, their energies agreed within 0.13 meV per atom in nine of ten, but about one magnetic run in fifty ended in another state."}, "notes": ["A learned potential took the relaxation's first steps, and DFT finished it. No distortion of lower symmetry was looked for, except any that an order of spins or orbitals brings, so the crystal may be unstable against one.", "The hull is built from a list of measured and predicted phases of these elements, in the same method. Most of those were relaxed by a learned potential and then loosely by DFT, which in a few left the potential's cell as it was.", "In our tests the cohesive energies of 22 transition metals missed by 0.4 eV per atom on average, and a compound carries its elements' errors in proportion.", "The states at the Fermi level are averaged over about 0.1 eV.", "A label such as Pd1 counts that element's sites, in the structure's order.", "The formation energy is relative to fcc Pd (ferromagnetic in r²SCAN, unlike the real metal; the moments lower that metal by about 10 meV per Pd atom), hcp Zn and tetragonal In.", "Our list of phases has no other structure of this formula, so none was compared."], "values": {"formation_energy_eV_per_atom": -0.567, "energy_above_hull_meV_per_atom": 22, "cohesive_energy_eV_per_atom": 3.51, "band_gap_eV": 0.0, "states_at_fermi_level_per_eV_per_atom": 0.36, "unenhanced_sommerfeld_coefficient_mJ_per_K2_per_mol_of_atoms": 0.84, "density_g_per_cm3": 10.36, "volume_Å3_per_atom": 15.09, "magnetic_order": "none", "dimensions_of_bonding": 3, "is_polar": false, "nearest_neighbours_Å": {"Pd–Zn": 2.63, "Pd–In": 2.84}, "neighbours": {"Pd1": "8 Zn at 2.63 Å and 6 Pd (2 at 3.02 and 4 at 3.05 Å)", "Pd2": "4 Zn at 2.63 Å, 4 In at 2.84 Å and 5 Pd (1 at 3.02 and 4 at 3.05 Å)", "Zn": "8 Pd at 2.63 Å and 5 Zn (1 at 3.02 and 4 at 3.05 Å)", "In": "8 Pd at 2.84 Å and 4 In at 3.05 Å"}, "shortest_distances_of_other_pairs_Å": {"Zn–In": 3.35}, "lowest_mixture_of_other_formulas": [{"formula": "PdZn", "space_group": "P4/mmm", "share_of_atoms": 0.667, "formation_energy_eV_per_atom": -0.596, "structure_is_from": "the Materials Project"}, {"formula": "Pd13In9", "space_group": "P-3m1", "share_of_atoms": 0.175, "formation_energy_eV_per_atom": -0.588, "structure_is_by_analogy": true}, {"formula": "Pd2In3", "space_group": "P-3m1", "share_of_atoms": 0.159, "formation_energy_eV_per_atom": -0.556, "structure_is_from": "the Materials Project"}], "energy_above_that_mixture_meV_per_atom": 22}, "structure": {"cell": {"a": 3.052, "c": 9.72}, "sites": [["Pd", "1a", 0, 0, 0], ["Pd", "2g", 0, 0, 0.3108], ["Zn", "2h", 0.5, 0.5, 0.1553], ["In", "1d", 0.5, 0.5, 0.5]], "relaxed_in": "r²SCAN", "before_relaxation": {"source": "a calculated one from the Alexandria database", "space_group": "P4/mmm", "cell": {"a": 3.069, "c": 9.92}, "sites": [["Pd", "1a", 0, 0, 0], ["Pd", "2g", 0, 0, 0.3121], ["Zn", "2h", 0.5, 0.5, 0.1551], ["In", "1d", 0.5, 0.5, 0.5]]}}, "notes_on_the_results": {"notes": ["The relaxed crystal is itself among the listed phases, one from Alexandria.", "No lower state came from starting with parallel spins."]}, "run_times": {"relaxation_and_ground_state": ["The learned potential PET-MAD, first guess at the structure, which DFT may not use (6 atoms): 11 s on 4 vCPUs (Intel Xeon).", "r²SCAN single point, 5 runs (6 atoms): from 5 s (384 k-points, light settings) to 25 s (384 k-points, spin-polarised, light settings) on 4 vCPUs, summing to 59 s.", "r²SCAN relaxation (6 atoms, 432 k-points, 7 steps): 43 s on 4 vCPUs (Intel Xeon).", "r²SCAN relaxation (6 atoms, 972 k-points, 4 steps): 11 s on 16 vCPUs (Intel Xeon).", "r²SCAN single point with band energies (6 atoms, 486 k-points, bands at 234 k-points): 25 s on 4 vCPUs (Intel Xeon).", "Together these used 12 vCPU-minutes."]}}